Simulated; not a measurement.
{"formula": "Ag2HgGeS4", "space_group": "I-42m", "property": "Raman spectrum", "method": {"name": "harmonic modes at Γ, from force constants, Born charges and Raman tensors by perturbation theory in r²SCAN, with Placzek's formula for a powder's areas at 532 nm and 300 K, off resonance", "program": "The DFT code, with our own scripts for the modes, their symmetries and their areas", "known_error": "In our tests on 40 insulators, half of 110 measured Raman lines were met within 1.4%, and nine in ten within 7%."}, "notes": ["Strongest means of largest area. Widths aren't calculated, and a narrow line may stand taller.", "Only a few kinds of bond are examined in naming a mode's motion, so it may also stretch others.", "Stability away from Γ wasn't calculated.", "The values leave out spin–orbit coupling.", "The remaining notes are on the crystal's structure and ground state.", "r²SCAN puts Cu's and Ag's filled d levels too high, so such a compound's gap is typically 0.6 to 1.1 eV too narrow, and can close."], "caution": "Some of these results are doubtful; see the notes after them.", "values": {"lines_allowed_by_symmetry": 14, "strongest_line_cm-1": null, "strongest_line_percent_of_area": null, "strongest_line_efficiency_1e-9_per_cm_per_sr": null, "total_efficiency_1e-9_per_cm_per_sr": null, "lines": [{"frequency_cm-1": 22, "symmetry": "E", "area_percent_of_strongest": null, "kinetic_energy_and_motion": "Ag 46%, Hg 45%"}, {"frequency_cm-1": 43, "symmetry": "B2", "area_percent_of_strongest": null, "kinetic_energy_and_motion": "Hg 62%, Ge 19%"}, {"frequency_cm-1": 46, "symmetry": "B1", "area_percent_of_strongest": null, "kinetic_energy_and_motion": "Ag 91%"}, {"frequency_cm-1": 60, "symmetry": "E", "area_percent_of_strongest": null, "kinetic_energy_and_motion": "Ag 85%"}, {"frequency_cm-1": 119, "symmetry": "E", "area_percent_of_strongest": null, "kinetic_energy_and_motion": "Ge 30%, S 29%, Ag 22%"}, {"frequency_cm-1": 131, "symmetry": "B2", "area_percent_of_strongest": null, "kinetic_energy_and_motion": "Ag 54%, Ge 25%, S 19%; stretches Ag–S"}, {"frequency_cm-1": 214, "symmetry": "E", "area_percent_of_strongest": null, "kinetic_energy_and_motion": "S 75%, Ge 16%; bends GeS₄ groups"}, {"frequency_cm-1": 234, "symmetry": "E", "area_percent_of_strongest": null, "kinetic_energy_and_motion": "S 90%; turns GeS₄ groups"}, {"frequency_cm-1": 248, "symmetry": "B2", "area_percent_of_strongest": null, "kinetic_energy_and_motion": "S 84%; bends GeS₄ groups"}, {"frequency_cm-1": 267, "symmetry": "A1", "area_percent_of_strongest": null, "kinetic_energy_and_motion": "S 100%; bends GeS₄ groups"}, {"frequency_cm-1": 268, "symmetry": "B1", "area_percent_of_strongest": null, "kinetic_energy_and_motion": "S 91%; bends GeS₄ groups"}, {"frequency_cm-1": 345, "symmetry": "A1", "area_percent_of_strongest": null, "kinetic_energy_and_motion": "S 100%; stretches Ge–S symmetrically"}, {"frequency_cm-1": 349, "symmetry": "E", "area_percent_of_strongest": null, "kinetic_energy_and_motion": "S 71%, Ge 29%; stretches Ge–S antisymmetrically"}, {"frequency_cm-1": 371, "symmetry": "B2", "area_percent_of_strongest": null, "kinetic_energy_and_motion": "S 67%, Ge 33%; stretches Ge–S antisymmetrically"}], "optical_modes_by_where_symmetry_allows_them": {"Raman": "2A1 + 2B1", "Raman and infrared": "4B2 + 6E", "neither Raman nor infrared": "A2"}, "mean_electronic_permittivity": 7.87}, "structure": {"cell": {"a": 5.627, "c": 11.701}, "sites": [["Ag", "4d", 0, 0.5, 0.25], ["Hg", "2a", 0, 0, 0], ["Ge", "2b", 0, 0, 0.5], ["S", "8i", 0.2232, 0.2232, 0.3837]], "relaxed_in": "r²SCAN", "starting_structure": "a calculated one from the Alexandria database"}, "ground_state": {"method": "r²SCAN", "program": "dft", "energy_above_hull_meV_per_atom": 11, "magnetic_order": "none"}, "notes_on_the_results": {"notes": ["In r²SCAN the least direct gap is only 0.55 eV, under our limit of 0.7 eV, below which a response of third order depends strongly on the gap, and may not be converged. So the lines' areas are unsettled, and nothing that rests on them counts as a value.", "Its lines under 50 cm⁻¹ aren't counted among the strongest, in the shares or in the efficiencies. They lie close to the laser's own line, and their areas go nearly as the inverse square of an unsure frequency. As calculated, and in percent of the strongest line above 50 cm⁻¹, those areas are 8 at 22, 50 at 43 and 4 at 46 cm⁻¹.", "By the unsettled areas, the line of largest area above 50 cm⁻¹, at 345 cm⁻¹ and of symmetry A1, has an efficiency of 12614 × 10⁻⁹ per cm and steradian, and 41% of the area of all the transverse lines above 50 cm⁻¹. Together, they have 30739 × 10⁻⁹ per cm and steradian.", "In the vibration at 345 cm⁻¹, with the largest move of an atom taken as 0.1 Å, the first-order changes of length include +0.10 Å for Ge–S (2.24 Å long), −0.04 Å for Ag–S (2.54 Å long) and −0.03 Å for Hg–S (2.59 Å long).", "With a least direct gap of only 0.55 eV in r²SCAN, the Raman strengths are rough, and in our test a gap of 1.2 eV gave ZnO the wrong strongest line. They grow fast as a gap narrows, so any error in the gap shows in them, and a laser of 2.33 eV that is near the real gap, or above it, gives other strengths, by resonance.", "Polar modes are given at their transverse frequencies, with only the Raman area that is scattered within about 15 cm⁻¹ of those. Their longitudinal and oblique waves scatter at other frequencies, up to 385 cm⁻¹, and are left out of the lines, the total and the shares.", "The remaining notes are on the crystal's structure and ground state.", "The crystal lies 11 meV per atom above another structure of this formula, one from the Materials Project in space group Pc."]}, "run_times": {"this_property": ["r²SCAN DFPT Γ-point phonons, permittivity and Born charges with their ground state (8 atoms, 200 k-points, further k-points of its own for the field's response): 83 s on 16 vCPUs (AMD EPYC).", "r²SCAN DFPT Γ-point phonons with their ground state (8 atoms, 864 k-points): 96 s on 16 vCPUs (AMD EPYC).", "r²SCAN DFPT Raman tensors and χ⁽²⁾ with their ground state (8 atoms, 4×4×4 k-mesh, 8×8×8 k-mesh for the density and further k-points of its own for the field's response): 4.7 min on 16 vCPUs (AMD EPYC).", "Together these used 2.1 vCPU-hours."]}}